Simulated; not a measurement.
{"formula": "Sb", "space_group": "Cmce", "property": "Mössbauer parameters", "of": {"nucleus": "121Sb"}, "method": {"name": "r²SCAN+rVV10", "program": "dft", "known_error": "In our tests its isomer shifts missed 16 measured ones by 0.5 mm/s on average, and its quadrupole couplings missed 83 measured ones of various elements, three of them Sb's, by 10% in the median."}, "notes": ["The parameters are for atoms at rest. Velocities are for the γ ray of 37.13 keV. The coupling is eQVzz, for the ground level's tabulated quadrupole moment Q of −543 mb (Stone, IAEA, INDC(NDS)-0833, 2021).", "The isomer shift is against InSb, from the density at the nucleus by a straight line that is fitted to the measured shifts of 16 sites. In our tests that line put InSb itself at +0.47 mm/s, and not at zero. How well it ranks similar crystals hasn't been tested.", "Spin–orbit coupling is left out, which can move the gradients at and beside Sb. In our tests it moved some heavy elements' by next to nothing, and Bi's in Bi₂Se₃ by over half."], "caution": "The crystal's structure or ground state is in some doubt; see the notes after the results.", "structure": {"cell": {"a": 4.29, "b": 12.311, "c": 4.835}, "sites": [["Sb", "8f", 0, 0.1145, 0.0498]], "relaxed_in": "r²SCAN+rVV10", "starting_structure": "a calculated one from the Alexandria database"}, "values": {"sites": {"Sb": {"isomer_shift_mm_per_s": -2.52, "quadrupole_coupling_mm_per_s": 5.89, "Vzz_1e21_V_per_m2": -13.4, "asymmetry": 0.0, "Vzz_axis": "at 46° to its shortest bond (to Sb)"}}}, "ground_state": {"method": "r²SCAN+rVV10", "program": "dft", "energy_above_hull_meV_per_atom": 39, "magnetic_order": "none"}, "notes_on_the_results": {"notes": ["By Löwdin's projections, Sb's valence shell holds 1.79 s and 3.17 p electrons, of which the p orbital along the axis of Vzz holds 1.18 electrons, and the two across it 1.00 each on average. These counts move charge from anions to cations, so they compare only between sites with like neighbours, and to about 0.03 electron. In our tests an imbalance of under 0.2 electron followed the gradient poorly. In a few test crystals an s electron was worth about −19 mm/s of shift, and a p electron +1.", "The remaining notes are on the crystal's structure and ground state.", "Another structure of this formula, a measured one (COD 9009655) in space group R-3m, lies 38 meV per atom below the crystal."]}, "run_times": {"this_property": ["r²SCAN+rVV10 single point with electric field gradients, 2 runs (4 atoms): 10 s (3,300 k-points) and 20 s (7,776 k-points) on 16 vCPUs (AMD EPYC).", "r²SCAN+rVV10 single point (4 atoms, 1,728 k-points): 9 s on 16 vCPUs (AMD EPYC).", "Together these used 10 vCPU-minutes."]}}